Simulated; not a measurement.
{"formula": "PtSi", "space_group": "Pnma", "property": "vacancy", "of": {"defect": "Pt vacancy", "charge": 0}, "method": {"name": "r²SCAN supercell, relaxed in a fixed cell", "program": "dft", "known_error": "In 25 pure metals the vacancy's energy was 0.3 eV from the measured one on average and up to 1.1 eV off; no alloy or metallic compound was checked, and of magnetic compounds only two oxides, whose O vacancies were 0.3 and 0.9 eV too high."}, "notes": ["It is in a supercell of 64 atoms that repeats every 10.9 Å.", "In the compound the chemical potential of Pt is at most its element's, and wherever it is lower, the vacancy costs less by as much.", "The values leave out spin–orbit coupling."], "structure": {"cell": {"a": 5.614, "b": 3.609, "c": 5.955}, "sites": [["Pt", "4c", 0.0065, 0.25, 0.194], ["Si", "4c", 0.3219, 0.25, 0.9176]], "relaxed_in": "r²SCAN", "starting_structure": "a measured one from the Crystallography Open Database"}, "values": {"formation_energy_with_its_atom_put_in_its_element_eV": 1.79, "the_same_with_no_atom_moved_eV": 2.54, "element_as": "fcc Pt (space group Fm-3m)", "change_of_net_moment_muB": 0.0}, "ground_state": {"method": "r²SCAN", "program": "dft", "energy_above_hull_meV_per_atom": 0, "magnetic_order": "none"}, "notes_on_the_results": {"notes": ["Relaxing moves the nearest atoms: 6 Si by 0.03 to 0.32 Å inwards; 2 Pt by 0.08 Å inwards on average. The only distance that shortens by 0.4 Å or more, to under 3.6 Å, is Si–Si, from 3.61 to 3.19 Å.", "A learned potential (PET-OMat) gave DFT its first guess, and found no other low minimum by pushing the atoms around this vacancy. From the undistorted crystal, DFT reached the same energy."]}, "run_times": {"this_property": ["The learned potential PET-OMat, relaxations of a supercell with a vacancy (63 atoms, 1 defect position): 21 s on 16 vCPUs (Intel Xeon).", "r²SCAN relaxation in a fixed cell, 3 runs (16 k-points): from 2.9 min (64 atoms, 4 steps) to 4.3 min (63 atoms, 6 steps) on 16 vCPUs (AMD EPYC), summing to 11 min.", "r²SCAN single point, 6 runs (63 atoms): from 26 s (16 k-points) to 5.1 min (16 k-points, spin-polarised) on 16 vCPUs (AMD EPYC), summing to 18 min.", "r²SCAN single point, 2 runs (8 atoms): 4 s (128 k-points) and 33 s (1,152 k-points) on 4 vCPUs.", "Together these used 7.9 vCPU-hours.", "Its runs, timed or not, include those on the perfect crystal, but not any shared ones behind its element's energy."]}}